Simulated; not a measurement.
{"formula": "Li4SnS4", "space_group": "Pnma", "property": "Mössbauer parameters", "of": {"nucleus": "119Sn"}, "method": {"name": "r²SCAN", "program": "dft", "known_error": "In our tests its isomer shifts missed 27 measured ones by 0.12 mm/s on average, and its splittings were typically a quarter off, and too large for tin(II)."}, "notes": ["The parameters are for atoms at rest. Velocities are for the γ ray of 23.87 keV. The splitting has the sign of eQVzz, for the excited level's tabulated quadrupole moment Q of −132 mb (Stone, IAEA, INDC(NDS)-0833, 2021).", "The isomer shift is against CaSnO₃ or SnO₂, from the density at the nucleus by a straight line that is fitted to the measured shifts of 27 sites. How well it ranks similar crystals hasn't been tested.", "Spin–orbit coupling is left out, which can move the gradients at and beside Sn. In our tests it moved some heavy elements' by next to nothing, and Bi's in Bi₂Se₃ by over half.", "The remaining notes are on the crystal's structure and ground state.", "The gap in r²SCAN is typically 20 to 30% too narrow, by our tests."], "caution": "The crystal's structure or ground state is in some doubt; see the notes after the results.", "values": {"sites": {"Sn": {"isomer_shift_mm_per_s": 1.25, "quadrupole_splitting_mm_per_s": -0.38, "Vzz_1e21_V_per_m2": 4.51, "asymmetry": 0.17, "Vzz_axis": "towards a neighbouring S"}}}, "structure": {"cell": {"a": 14.254, "b": 7.89, "c": 6.349}, "sites": [["Li", "4a", 0, 0, 0], ["Li", "4c", 0.0911, 0.25, 0.3732], ["Li", "8d", 0.1775, 0.5041, 0.822], ["Sn", "4c", 0.4084, 0.25, 0.8578], ["S", "4c", 0.0692, 0.25, 0.7648], ["S", "4c", 0.418, 0.25, 0.2342], ["S", "8d", 0.1603, 0.0003, 0.2135]], "relaxed_in": "r²SCAN", "starting_structure": "a calculated one from the Materials Project"}, "ground_state": {"method": "r²SCAN", "program": "dft", "energy_above_hull_meV_per_atom": 0, "magnetic_order": "none"}, "notes_on_the_results": {"notes": ["By Löwdin's projections, Sn's valence shell holds 1.13 s and 2.02 p electrons, of which the p orbital along the axis of Vzz holds 0.66 electrons, and the two across it 0.68 each on average. These counts move charge from anions to cations, so they compare only between sites with like neighbours, and to about 0.03 electron. In our tests an imbalance of under 0.2 electron followed the gradient poorly. In a few test crystals an s electron was worth about +3.6 mm/s of shift, and a p electron −0.4.", "The remaining notes are on the crystal's structure and ground state.", "Learned potentials relaxed some other structures of this formula and put them higher, and DFT didn't calculate them, so one may still be lower."]}, "run_times": {"this_property": ["r²SCAN single point with electric field gradients (36 atoms, 60 k-points): 11 s on 16 vCPUs (AMD EPYC).", "r²SCAN single point (36 atoms, 60 k-points): 26 s on 16 vCPUs (AMD EPYC).", "Together these used 9.9 vCPU-minutes."]}}